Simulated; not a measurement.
{"formula": "C2H4AgN5O5", "space_group": "Cc", "property": "Seebeck coefficient against doping and temperature", "of": {"carriers": "holes"}, "method": {"name": "Boltzmann equation at a constant relaxation time, on r²SCAN's bands with spin–orbit coupling and without rVV10", "program": "The DFT code and BoltzTraP2 26.3.1", "known_error": "In our only tests with gaps over 1 eV in r²SCAN, on three oxides and TiCoSb, whose gaps reach 2.2 eV, it fell short of all 14 measured coefficients, typically by a third."}, "notes": ["BoltzTraP2 interpolated the bands from 78 k-points that symmetry leaves distinct, and misses further points near the edges by about 1 meV.", "Each mass is that of one parabolic band with as many holes and the same conductivity or Seebeck coefficient.", "The values without an axis are for grains of all orientations side by side. In so low a symmetry the axes are the conductivity's principal ones, which are found anew at each doping and temperature.", "While one sign of carrier conducts, the coefficient depends on how the relaxation time changes with energy, and not on its length. The second set of values has scattering in proportion to the density of states, which in doped crystals missed measurements by more, nearly always falling short, and sometimes had the wrong sign.", "Doping only moves the Fermi level in the static crystal's bands, which is crude at 10²¹ per cm³. Phonon drag and polarons are left out, and whether the crystal can be so doped or so heated isn't calculated.", "The remaining notes are on the crystal's structure and ground state.", "r²SCAN+rVV10 puts Cu's and Ag's filled d levels too high, so such a compound's gap is typically 0.6 to 1.1 eV too narrow, and can close."], "caution": "Some of these results are doubtful; see the notes after them.", "values": {"net_doping_per_cm3": [1e+18, 1e+19, 1e+20, 1e+21], "seebeck_coefficient_microvolt_per_K": {"300 K": [778, 579, 381, 182], "600 K": [808, 610, 411, 209], "900 K": [828, 629, 431, 230]}, "seebeck_coefficient_with_scattering_by_density_of_states_microvolt_per_K": {"300 K": [753, 555, 358, 170], "600 K": [807, 608, 410, 210], "900 K": [837, 638, 440, 241]}, "seebeck_coefficient_by_axis_microvolt_per_K": {"best conducting": {"300 K": [779, 581, 382, 182], "600 K": [807, 608, 410, 207], "900 K": [820, 622, 423, 220]}, "second": {"300 K": [778, 579, 381, 180], "600 K": [808, 610, 411, 209], "900 K": [836, 638, 440, 240]}, "third": {"300 K": [774, 576, 378, 184], "600 K": [811, 613, 414, 212], "900 K": [827, 629, 430, 228]}}, "conductivity_over_relaxation_time_1e18_per_ohm_m_s": {"300 K": [0.00087, 0.0087, 0.086, 0.77], "600 K": [0.00053, 0.0053, 0.053, 0.49], "900 K": [0.00039, 0.0039, 0.038, 0.36]}, "conductivity_over_relaxation_time_by_axis_1e18_per_ohm_m_s": {"best conducting": {"300 K": [0.0011, 0.011, 0.11, 1.0], "600 K": [0.00068, 0.0068, 0.067, 0.63], "900 K": [0.00049, 0.0049, 0.048, 0.45]}, "second": {"300 K": [0.00099, 0.0099, 0.098, 0.89], "600 K": [0.0006, 0.006, 0.06, 0.55], "900 K": [0.00045, 0.0045, 0.044, 0.42]}, "third": {"300 K": [0.0005, 0.005, 0.05, 0.44], "600 K": [0.00031, 0.0031, 0.031, 0.29], "900 K": [0.00023, 0.0023, 0.023, 0.21]}}, "fermi_level_below_the_valence_band_top_eV": {"300 K": [-0.19, -0.13, -0.07, 0.0], "600 K": [-0.42, -0.3, -0.18, -0.06], "900 K": [-0.66, -0.48, -0.3, -0.12]}, "conductivity_mass_in_electron_masses": {"300 K": [32, 32, 33, 36], "600 K": [53, 53, 54, 58], "900 K": [73, 73, 73, 78]}, "seebeck_mass_in_electron_masses": {"300 K": [9.0, 9.0, 9.0, 8.2], "600 K": [5.7, 5.7, 5.7, 5.2], "900 K": [4.4, 4.4, 4.4, 4.1]}, "highest_power_factor_over_relaxation_time_1e10_W_per_m_K2_s": {"300 K": 2.6, "600 K": 2.1, "900 K": 1.9}, "doping_at_that_power_factor_per_cm3": {"300 K": 9e+20, "600 K": 1e+21, "900 K": 1e+21}, "seebeck_coefficient_at_that_power_factor_microvolt_per_K": {"300 K": 195, "600 K": 209, "900 K": 230}, "gap_of_these_bands_eV": 3.15}, "structure": {"cell": {"a": 9.92, "b": 12.401, "c": 5.358, "beta": 91.79}, "sites": [["Ag", "4a", -0.0053, 0.0867, -0.0057], ["C", "4a", 0.0799, 0.3245, 0.7015], ["C", "4a", 0.187, 0.3999, 0.3729], ["O", "4a", 0.0647, 0.2827, 0.9048], ["O", "4a", 0.101, 0.106, 0.506], ["O", "4a", 0.2229, 0.0389, 0.0064], ["O", "4a", 0.2763, 0.425, 0.2306], ["O", "4a", 0.3197, 0.1181, 0.5049], ["N", "4a", 0.051, 0.4166, 0.3408], ["N", "4a", 0.203, 0.3495, 0.6004], ["N", "4a", 0.215, 0.0631, 0.5066], ["N", "4a", 0.3277, 0.3315, 0.7167], ["N", "4a", 0.4849, 0.1423, 0.0272], ["H", "4a", 0.0094, 0.4049, 0.1661], ["H", "4a", 0.3234, 0.3582, 0.8969], ["H", "4a", 0.3456, 0.2505, 0.7129], ["H", "4a", 0.3961, 0.1085, 0.0815]], "relaxed_in": "r²SCAN+rVV10", "starting_structure": "a measured one from the Crystallography Open Database"}, "ground_state": {"method": "r²SCAN+rVV10", "program": "dft", "energy_above_hull_meV_per_atom": 408, "magnetic_order": "none"}, "notes_on_the_results": {"notes": ["The holes are so heavy that they may hop rather than move in bands, which the calculation assumes.", "The bands have a gap of 3.15 eV, against a gap of 3.21 eV without spin–orbit coupling.", "Within 0.3 eV of their top, the valence bands have maxima at a point near k = (0, 0.46, 0) (one valley, in one spin–orbit branch), at Γ (one valley, in one spin–orbit branch, 0.02 eV lower), at the zone-boundary point k = (0, 1, 0.5) (one valley, in one spin–orbit branch, 0.06 eV lower), at the zone-boundary point k = (0, 1, 0.5) (one valley, in one spin–orbit branch, 0.07 eV lower) and further off at other points. Here k is in the reciprocal axes of the conventional cell. Valleys with a barrier of under 15 meV between them count as one. Where the coupling parts the spins, a valley that is named for a point may lie beside it.", "The highest power factor is sought among the dopings of 10¹⁷ to 10²¹ per cm³ that give the coefficient the carriers' own sign, and leave the Fermi level within 0.5 eV of the gap. At 600 and 900 K it is still rising at one of those limits.", "The remaining notes are on the crystal's structure and ground state.", "Its volume ends 6% smaller than in the measured structure from which it began. The calculation leaves out thermal and zero-point expansion."]}, "run_times": {"this_property": ["r²SCAN single point (34 atoms, 30 k-points): 20 s on 4 vCPUs (AMD EPYC).", "r²SCAN single point (34 atoms, 120 k-points): 15 s on 16 vCPUs (AMD EPYC).", "r²SCAN single point with band energies, 3 runs (34 atoms, 30 k-points): from 17 s (bands at 54 k-points) to 22 s (bands at 17 k-points) on 16 vCPUs, summing to 59 s.", "r²SCAN+SOC single point with band energies, 2 runs (34 atoms, 30 k-points): 51 s (bands at 39 k-points) and 1.7 min (bands at 79 k-points) on 16 vCPUs (Intel Xeon).", "BoltzTraP2, band interpolation and Boltzmann transport (34 atoms, 26 bands, 78 irreducible k-points): 7 s on 4 vCPUs (AMD EPYC).", "BoltzTraP2, band interpolation and search for valleys (34 atoms, 26 bands, 78 irreducible k-points): 3 s on 4 vCPUs (AMD EPYC).", "Together these used 63 vCPU-minutes."]}}